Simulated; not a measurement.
{"formula": "NiV2O4(SeO3)2", "space_group": "P-1", "property": "magnetic ordering temperature, exchange couplings and magnons", "method": {"name": "r²SCAN+U (U = 2.4 eV on Ni and 1 eV on V) fit to collinear orders' energies, with a classical Monte Carlo", "program": "The DFT code and UppASD 6.0.2", "known_error": "On oxides and fluorides with a U it was mostly too low, and came within a quarter of the measured ordering temperature for 7 of 9 in our first test but only 1 of 11 in a second, where it gave 0.1 to 2 times the measured one, and it was far too high for a ferromagnetic iodide."}, "notes": ["The couplings are from the energies of collinear orders, with the relaxed crystal held. 14 runs were made, in cells of up to 30 atoms. The k-meshes have 30 to 36 points.", "They are fitted to E = −Σ J e·e over pairs of unit vectors, so a positive J favours parallel spins. There are 7 couplings, out to 8.9 Å, which take in those of longer bonds. They have as many terms as there are energies, so nothing tests the fit.", "The magnons are from linear spin-wave theory without anisotropy.", "The Curie–Weiss temperature is much rougher than an ordering temperature, and can have the wrong sign where couplings compete.", "A coupling's neighbours are the number of such pairs that an atom of its first site has, on average.", "With the same couplings, quantum spins S would have mean-field and Curie–Weiss temperatures (S + 1)/S times as large as these classical ones.", "With a U the couplings and magnons may still be too strong. Classical spins order too low, which can hide that in the temperature.", "The remaining notes are on the crystal's structure and ground state.", "In our tests on oxides of divalent Mn or Ni, the gap in r²SCAN with a U was mostly too narrow, by up to 1.8 eV.", "r²SCAN+U can choose the wrong magnetic order, or give one to a crystal that really has none."], "values": {"neel_temperature_K": 5.5, "mean_field_temperature_K": 7.7, "curie_weiss_temperature_K": -3.8, "model_keeps_the_order": true, "magnon_bandwidth_meV": 2.5, "fastest_magnon_speed_km_per_s": 1.3, "slowest_magnon_speed_km_per_s": 0.5, "mean_spins_with_what_they_induce_μB": {"Ni": 2.0}, "chief_couplings": [{"pair": "Ni–Ni", "distance_Å": 4.87, "neighbours": 2, "spins": "parallel", "J_meV": 0.25}, {"pair": "Ni–Ni", "distance_Å": 6.3, "neighbours": 2, "spins": "opposed", "J_meV": 0.02}, {"pair": "Ni–Ni", "distance_Å": 6.56, "neighbours": 2, "spins": "opposed", "J_meV": -0.17}, {"pair": "Ni–Ni", "distance_Å": 6.6, "neighbours": 2, "spins": "opposed", "J_meV": -0.44}, {"pair": "Ni–Ni", "distance_Å": 6.77, "neighbours": 2, "spins": "opposed", "J_meV": -0.15}, {"pair": "Ni–Ni", "distance_Å": 8.3, "neighbours": 2, "spins": "parallel", "J_meV": 0.01}, {"pair": "Ni–Ni", "distance_Å": 8.92, "neighbours": 2, "spins": "parallel", "J_meV": 0.0}]}, "structure": {"cell": {"a": 4.874, "b": 6.298, "c": 6.561, "alpha": 80.39, "beta": 68.73, "gamma": 73.39}, "sites": [["Ni", "1a", 0, 0, 0], ["V", "2i", 0.2878, 0.1129, 0.3653], ["Se", "2i", 0.4057, 0.6208, 0.2468], ["O", "2i", 0.169, 0.8191, 0.4408], ["O", "2i", 0.2208, 0.1429, 0.135], ["O", "2i", 0.2177, 0.6774, 0.0697], ["O", "2i", 0.2942, 0.3933, 0.4084], ["O", "2i", 0.3357, 0.0163, 0.702]], "relaxed_in": "r²SCAN+U (U = 2.4 eV on Ni and 1 eV on V)", "starting_structure": "a calculated one from the Open Quantum Materials Database"}, "ground_state": {"method": "r²SCAN+U", "program": "dft", "energy_above_hull_meV_per_atom": 0, "magnetic_order": "antiferromagnetic"}, "notes_on_the_results": {"notes": ["All of one atom's couplings add up to: Ni +2.00 meV. In such a sum each counts as positive where it favours this order. In the model, parallel spins lie 1.5 meV per spin above this order, with the structure held.", "In the model this order is stable against every small turn, so no spiral, canting or other order lies lower."]}, "run_times": {"this_property": ["r²SCAN+U single point, 14 runs (30 atoms, spin-polarised): from 11 s (30 k-points) to 19 s (36 k-points) on 16 vCPUs (AMD EPYC), summing to 3.7 min.", "UppASD, classical Heisenberg Monte Carlo temperature scan with the model's ground state and spin waves (2 spins and 14 couplings per cell, supercells of some thousands of spins): 24 s on 16 vCPUs (AMD EPYC).", "Together these used 66 vCPU-minutes."]}}